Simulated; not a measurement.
{"formula": "Sr2Ir3Ge5", "space_group": "Ibam", "property": "Bader charges", "method": {"name": "r²SCAN, with Bader's analysis of the density", "program": "our DFT code", "known_error": "In our tests on over 100 crystals, our DFT code's and VASP's mean charges of an element differed by 0.01 e in the median, and by about 0.3 e at most, in perchlorates, where our DFT code's match a calculation with all the electrons."}, "notes": ["Sites are numbered by element in the order of the structure's list, and are given only where an element's atoms differ by 0.05 e or more.", "A Bader charge is not an oxidation state: in a salt it's usually smaller, and in an alloy it also counts how the atoms share the space.", "Our own script averages the atoms' charges, and gives any maximum of the density on a bond between two like atoms of a non-metal or metalloid to those atoms.", "Electrons between the atoms, as in an electride, count as an atom's unless the density has a maximum there.", "The values leave out spin–orbit coupling."], "values": {"mean_charges_e": {"Sr": 1.38, "Ir": -1.05, "Ge": 0.08}, "charges_of_unlike_sites_e": {"Ir1": -0.86, "Ir2": -1.15, "Ge1": 0.25, "Ge2": 0.03, "Ge3": 0.05}, "mean_basin_volumes_Å3": {"Sr": 16.9, "Ir": 23.2, "Ge": 17.3}}, "structure": {"cell": {"a": 10.222, "b": 12.312, "c": 6.031}, "sites": [["Sr", "8j", 0.2315, 0.3663, 0], ["Ir", "4a", 0, 0, 0.25], ["Ir", "8j", 0.1053, 0.6398, 0], ["Ge", "4b", 0.5, 0, 0.25], ["Ge", "8g", 0, 0.2229, 0.25], ["Ge", "8j", 0.1604, 0.0992, 0]], "relaxed_in": "r²SCAN", "starting_structure": "a calculated one from the Alexandria database"}, "ground_state": {"method": "r²SCAN", "program": "our DFT code", "energy_above_hull_meV_per_atom": 40, "magnetic_order": "none"}, "run_times": {"this_property": ["Our DFT code, r²SCAN single point with Bader charges (20 atoms, 256 k-points): 14 s on 16 vCPUs (AMD EPYC)."]}}